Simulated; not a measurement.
{"material": "amorphous SiO₂/largely crystalline HfO₂ with an oxide layer of 75% Li and 25% Al", "family": "dipole layers between amorphous silica and largely crystalline hafnia", "design": {"dopant": "Al", "codopant": "Li", "share": 75}, "added_cations_1e14_per_cm2": {"Al": 1.81, "Li": 5.44}, "method": "Learned potentials made this structure. NEP89 quenched the two films, and PET-MAD relaxed them, and then, with every mass set to 25 u, melted the middle of the stack at 5000 K, held it at 3200 K for 4.5 ps, cooled it to 1400 K in 9 ps and then to 100 K, and relaxed it. r²SCAN at 500 eV (PAW, Γ point, dipole correction) then relaxed it for up to 12 steps, towards 0.12 eV/Å. Atoms tagged 0 stayed where the potentials put them, and those tagged 2 moved as one body. The undoped stacks' and crystalline oxides' values were calculated beforehand in the DFT code, with the same PAW files. A threshold shift is the vacuum step of a blank, which is the same stack with a layer of HfO₂, less this stack's.", "check_against_measurements": "This method missed its check: for six elements, differences between mean shifts were 0.32 V off, where 0.25 was allowed and predicting no change gives 0.44. That supports a large change's direction, and not its size. The other quantities are unchecked. Measured with Al alone, in other stacks: +40 mV for each 10¹⁴/cm² (Suarez-Segovia et al., IEEE Electron Device Letters), and +0.12 V for 0.56 nm of its oxide (Zheng et al., IEEE Transactions on Electron Devices, 2022). No measured shift was compared for Li.", "limits": "There is no silicon channel, gate metal or fixed charge, and the layer was put at the interface by hand. The potentials have no explicit long-range electrostatics. PET-MAD's energies favour large dipoles more than r²SCAN's do, so it probably exaggerates differences between layers. The slab's free faces can set its gap. The melt's height is fixed by an assumed volume for each oxide, which the added thickness mostly repeats.", "note": "This is one small glass. Its step scatters from glass to glass by 0.6 to 1.2 V, depending on the layer, so only the mean of many is a prediction. A state's shares are as the DFT code divides it among the atoms, and another division would give other shares.", "zero_of_the_shifts": "The blank only adds HfO₂ to HfO₂, which should shift nothing, yet its vacuum step lies 0.26 ± 0.05 V from that of the stack with no layer, for an unknown cause. So the zero of these shifts is unsure by about that much, and those from the blank were mostly more negative than the measured ones.", "threshold_shift_of_all_cells_V": {"mean": -0.633, "standard_error": 0.081, "cells": 126, "mean_from_the_stack_with_no_layer": -0.372}, "r2SCAN": {"vacuum_step_hafnia_less_silica_eV": -0.857, "slab_gap_eV": 4.232, "highest_filled_state_shares": {"Si": 0.02, "O": 0.95, "Hf": 0.02, "Li": 0.01, "Al": 0.0}, "lowest_empty_state_shares": {"Si": 0.0, "O": 0.4, "Hf": 0.6, "Li": 0.0, "Al": 0.0}, "threshold_shift_V": -1.235, "largest_force_left_eV_per_angstrom": 0.07, "dopants": {"Al": {"effective_coordination_number": 3.99, "oxygen_bond_angstrom": 1.754, "share_of_its_oxygens_on_Si": 0.75, "share_of_its_oxygens_on_Hf": 0.38}, "Li": {"effective_coordination_number": 2.85, "oxygen_bond_angstrom": 1.958, "share_of_its_oxygens_on_Si": 0.88, "share_of_its_oxygens_on_Hf": 0.25}}, "Si_O_Si_bridges": 40, "oxygens_on_one_Si": 16, "O_O_bonds": 0}, "structure_from_the_learned_potentials": {"cell_angstrom": [10.5, 10.5, 28.0], "elements": "Si O Si Si Si O O O O Si O O Si O O O O O Si O O Si O O Si Si O Si O Si O O O O Si O O Si O Si O O O Si Si O Si Si Si O Si O O O Si O O O O O O O O Si O O O O O Si O O O Hf Hf Hf Hf Hf Hf O Hf O Hf O O O O O Hf Hf O O O O Hf O O O Hf O O O O O Hf O O O O Hf Hf Hf Hf O O O O O O O O Hf O Hf O O O Hf O O O O Hf O O O O Hf O Hf O O Hf O O Li Al Al O Li O Li Li O O Li Li O", "tags": "11110110001110111110001100100110001001000111100100111100011001000011011112122121111121212221122221111212121121221211221111211221112211222222122211111111111111", "positions_angstrom": [[9.299, 8.544, 12.039], [9.606, 10.113, 11.885], [6.46, 7.854, 12.009], [2.65, 7.873, 9.636], [8.864, 7.868, 6.59], [10.279, 2.098, 12.083], [2.239, 7.598, 11.139], [5.533, 2.681, 6.928], [7.373, 4.471, 6.288], [2.384, 2.802, 9.143], [9.465, 8.372, 15.359], [9.235, 3.931, 10.562], [5.347, 5.0, 12.048], [10.433, 10.126, 8.819], [3.174, 10.142, 13.23], [8.766, 1.274, 9.998], [9.301, 7.844, 10.562], [3.174, 1.606, 9.883], [7.995, 7.461, 9.646], [9.747, 3.645, 5.639], [7.304, 3.575, 8.732], [9.928, 2.061, 6.019], [6.313, 6.283, 12.309], [10.443, 7.912, 13.019], [4.35, 5.27, 9.048], [6.373, 3.944, 7.438], [1.645, 7.966, 15.044], [0.784, 9.171, 7.806], [3.167, 4.187, 8.928], [4.001, 5.51, 14.73], [0.679, 4.585, 12.359], [6.188, 0.344, 5.909], [8.029, 0.079, 7.754], [1.421, 7.861, 8.492], [0.147, 3.51, 11.318], [2.064, 2.247, 7.68], [4.922, 0.519, 8.262], [8.132, 3.707, 14.946], [10.311, 8.581, 6.67], [8.949, 4.845, 6.42], [3.718, 6.763, 9.127], [2.41, 5.439, 15.068], [7.834, 8.367, 12.703], [8.533, 4.55, 9.272], [4.069, 0.272, 9.641], [1.906, 10.106, 7.123], [2.13, 1.106, 6.547], [9.094, 1.093, 11.597], [5.07, 1.144, 6.762], [5.334, 5.141, 7.779], [4.663, 10.268, 12.593], [3.286, 9.384, 9.507], [4.918, 0.252, 11.03], [7.784, 5.873, 9.748], [7.746, 10.481, 6.149], [3.649, 1.097, 5.963], [9.071, 6.394, 5.915], [5.03, 5.03, 10.464], [5.979, 3.515, 12.119], [9.815, 1.931, 7.648], [0.899, 1.515, 5.548], [5.195, 8.706, 12.553], [9.45, 4.824, 7.978], [9.256, 0.728, 8.587], [8.181, 7.773, 8.075], [7.981, 8.925, 5.709], [3.771, 2.689, 17.21], [7.696, 1.52, 12.191], [8.751, 1.072, 5.432], [0.301, 8.67, 14.515], [6.698, 8.11, 10.384], [1.112, 3.155, 10.065], [3.684, 5.771, 17.217], [7.155, 9.012, 22.139], [5.196, 7.259, 17.132], [8.905, 6.428, 21.04], [5.403, 1.176, 21.038], [3.679, 4.393, 18.577], [5.403, 6.426, 21.042], [9.016, 6.269, 18.911], [7.311, 5.096, 18.413], [7.114, 1.377, 16.994], [9.043, 2.301, 17.23], [4.664, 6.943, 15.19], [1.902, 10.307, 22.509], [8.897, 0.983, 18.928], [0.158, 5.02, 20.561], [1.82, 6.074, 18.878], [0.154, 9.015, 22.14], [1.903, 6.426, 21.045], [0.151, 10.269, 20.556], [1.934, 0.616, 18.758], [1.911, 3.454, 18.726], [3.652, 10.264, 20.554], [0.154, 3.763, 22.142], [7.155, 2.289, 20.75], [1.902, 2.613, 22.566], [5.274, 0.824, 18.936], [9.158, 7.456, 17.095], [8.901, 3.72, 18.707], [0.591, 8.378, 17.662], [8.905, 7.864, 22.567], [0.047, 0.846, 16.948], [5.403, 10.305, 22.511], [7.048, 10.444, 18.398], [0.155, 7.545, 20.75], [0.278, 3.384, 16.949], [4.092, 5.254, 13.063], [8.902, 10.306, 22.515], [3.728, 10.139, 18.156], [8.905, 1.177, 21.04], [3.654, 9.012, 22.138], [0.002, 10.065, 18.453], [1.904, 7.866, 22.568], [5.692, 9.201, 17.551], [8.623, 9.102, 18.145], [7.156, 10.262, 20.554], [3.653, 7.539, 20.753], [5.539, 6.274, 18.938], [7.228, 6.667, 17.0], [0.688, 10.224, 14.331], [5.665, 2.896, 16.48], [0.153, 2.297, 20.747], [1.83, 2.062, 17.026], [0.104, 6.002, 16.807], [7.155, 7.539, 20.751], [8.901, 5.055, 22.512], [1.97, 6.91, 16.781], [6.764, 2.833, 14.628], [3.365, 8.242, 17.687], [5.404, 2.613, 22.564], [3.65, 5.012, 20.558], [0.24, 4.756, 18.474], [9.169, 2.479, 15.155], [7.151, 5.013, 20.556], [3.653, 2.29, 20.751], [5.402, 5.054, 22.514], [3.652, 3.761, 22.142], [8.905, 2.614, 22.568], [1.901, 1.178, 21.036], [5.706, 3.791, 18.298], [5.404, 7.864, 22.565], [7.154, 3.761, 22.14], [1.904, 5.056, 22.521], [7.637, 3.981, 16.553], [1.762, 3.867, 14.18], [2.344, 0.34, 14.662], [6.389, 2.149, 13.12], [8.535, 4.938, 14.107], [10.05, 5.649, 13.622], [4.88, 4.306, 15.357], [2.856, 8.234, 12.834], [6.971, 2.592, 10.582], [5.391, 0.824, 13.531], [1.875, 2.05, 14.926], [1.363, 6.221, 11.823], [0.022, 1.529, 14.374], [3.02, 0.216, 16.35]]}, "structure_after_r2SCAN": {"cell_angstrom": [10.5, 10.5, 28.0], "elements": "Si O Si Si Si O O O O Si O O Si O O O O O Si O O Si O O Si Si O Si O Si O O O O Si O O Si O Si O O O Si Si O Si Si Si O Si O O O Si O O O O O O O O Si O O O O O Si O O O Hf Hf Hf Hf Hf Hf O Hf O Hf O O O O O Hf Hf O O O O Hf O O O Hf O O O O O Hf O O O O Hf Hf Hf Hf O O O O O O O O Hf O Hf O O O Hf O O O O Hf O O O O Hf O Hf O O Hf O O Li Al Al O Li O Li Li O O Li Li O", "tags": "11110110001110111110001100100110001001000111100100111100011001000011011112122121111121212221122221111212121121221211221111211221112211222222122211111111111111", "positions_angstrom": [[9.401, 8.528, 11.989], [9.688, 10.103, 11.843], [6.561, 7.833, 12.024], [2.627, 7.837, 9.663], [8.864, 7.868, 6.59], [10.274, 2.101, 12.069], [2.263, 7.43, 11.15], [5.533, 2.681, 6.928], [7.373, 4.471, 6.288], [2.384, 2.802, 9.143], [9.605, 8.24, 15.313], [9.232, 3.914, 10.557], [5.44, 4.97, 12.001], [10.433, 10.126, 8.819], [3.216, 10.042, 13.143], [8.773, 1.285, 9.99], [9.355, 7.85, 10.508], [3.191, 1.608, 9.882], [8.026, 7.456, 9.641], [9.747, 3.645, 5.639], [7.304, 3.575, 8.732], [9.928, 2.061, 6.019], [6.383, 6.256, 12.298], [10.547, 7.898, 12.949], [4.35, 5.27, 9.048], [6.373, 3.944, 7.438], [1.788, 7.836, 14.927], [0.784, 9.171, 7.806], [3.167, 4.187, 8.928], [4.136, 5.317, 14.665], [0.784, 4.595, 12.239], [6.188, 0.344, 5.909], [8.029, 0.079, 7.754], [1.421, 7.861, 8.492], [0.166, 3.507, 11.285], [2.064, 2.247, 7.68], [4.922, 0.519, 8.262], [8.38, 3.588, 14.827], [10.311, 8.581, 6.67], [8.949, 4.845, 6.42], [3.718, 6.763, 9.127], [2.556, 5.301, 15.038], [7.962, 8.297, 12.694], [8.537, 4.547, 9.273], [4.065, 0.254, 9.644], [1.906, 10.106, 7.123], [2.13, 1.106, 6.547], [9.118, 1.066, 11.579], [5.07, 1.144, 6.762], [5.334, 5.141, 7.779], [4.717, 10.228, 12.57], [3.243, 9.375, 9.566], [4.952, 0.217, 11.008], [7.8, 5.872, 9.754], [7.746, 10.481, 6.149], [3.649, 1.097, 5.963], [9.071, 6.394, 5.915], [5.065, 5.013, 10.439], [6.09, 3.496, 12.066], [9.815, 1.931, 7.648], [0.899, 1.515, 5.548], [5.356, 8.722, 12.604], [9.45, 4.824, 7.978], [9.256, 0.728, 8.587], [8.181, 7.773, 8.075], [7.981, 8.925, 5.709], [4.027, 2.493, 17.11], [7.684, 1.383, 12.149], [8.751, 1.072, 5.432], [0.424, 8.561, 14.463], [6.748, 8.111, 10.4], [1.079, 3.096, 10.014], [3.928, 5.577, 17.103], [7.412, 8.784, 22.029], [5.439, 7.07, 17.019], [9.162, 6.2, 20.93], [5.659, 0.949, 20.928], [3.932, 4.208, 18.462], [5.659, 6.198, 20.931], [9.264, 6.06, 18.808], [7.554, 4.898, 18.302], [7.366, 1.205, 16.865], [9.29, 2.124, 17.099], [4.855, 6.735, 15.102], [2.158, 10.079, 22.399], [9.13, 0.798, 18.812], [0.414, 4.792, 20.451], [2.07, 5.883, 18.759], [0.411, 8.787, 22.03], [2.159, 6.199, 20.935], [0.407, 10.041, 20.446], [2.188, 0.412, 18.678], [2.157, 3.266, 18.631], [3.908, 10.036, 20.444], [0.411, 3.535, 22.032], [7.411, 2.062, 20.64], [2.158, 2.385, 22.455], [5.533, 0.63, 18.826], [9.38, 7.268, 17.021], [9.154, 3.518, 18.577], [0.824, 8.201, 17.559], [9.162, 7.636, 22.457], [0.287, 0.68, 16.879], [5.659, 10.077, 22.4], [7.297, 10.263, 18.277], [0.411, 7.317, 20.64], [0.55, 3.233, 16.808], [4.13, 5.179, 12.964], [9.158, 10.078, 22.404], [3.987, 9.94, 18.062], [9.161, 0.949, 20.929], [3.911, 8.785, 22.028], [0.234, 9.877, 18.359], [2.16, 7.639, 22.458], [5.937, 9.019, 17.426], [8.865, 8.905, 18.081], [7.412, 10.035, 20.444], [3.909, 7.311, 20.642], [5.772, 6.067, 18.823], [7.464, 6.477, 16.907], [0.813, 10.114, 14.295], [5.901, 2.711, 16.35], [0.41, 2.069, 20.637], [2.078, 1.866, 16.986], [0.333, 5.832, 16.707], [7.411, 7.312, 20.641], [9.157, 4.827, 22.401], [2.194, 6.762, 16.675], [7.022, 2.703, 14.528], [3.616, 8.057, 17.584], [5.66, 2.385, 22.454], [3.906, 4.784, 20.448], [0.487, 4.576, 18.363], [9.439, 2.378, 15.028], [7.408, 4.786, 20.446], [3.909, 2.062, 20.64], [5.658, 4.826, 22.404], [3.909, 3.534, 22.031], [9.162, 2.386, 22.457], [2.157, 0.951, 20.926], [5.956, 3.606, 18.155], [5.66, 7.636, 22.455], [7.41, 3.533, 22.029], [2.16, 4.828, 22.411], [7.883, 3.84, 16.433], [1.388, 3.807, 14.765], [2.476, 0.212, 14.622], [6.421, 2.109, 13.061], [8.78, 4.815, 13.975], [10.064, 5.738, 13.166], [5.034, 4.072, 15.166], [2.572, 8.25, 12.789], [7.047, 2.52, 10.527], [5.35, 0.853, 13.52], [2.036, 1.907, 14.906], [2.293, 5.683, 11.99], [0.223, 1.417, 14.162], [3.218, 0.028, 16.268]]}, "run_times": ["melt and quench of 2 cells with the learned potential PET-MAD, 64 runs (158 atoms): 1,994 to 8,509 s each on 4 vCPUs (AMD EPYC, Intel Xeon).", "r²SCAN relaxation, 126 runs (158 atoms): 89 to 1,089 s each on 16 vCPUs (AMD EPYC, Intel Xeon).", "HSE06 single point, 4 runs (158 atoms): 384 to 628 s each on 16 vCPUs (AMD EPYC, Intel Xeon)."]}